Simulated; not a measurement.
{"formula": "Sr2PdZrO6", "space_group": "P2_1/c", "property": "relaxed structure and formation energy", "method": {"name": "r²SCAN", "program": "dft", "known_error": "On oxides and halides in our tests, it missed measured formation enthalpies by 0.07 eV per atom and volumes by 1% on average. Its competing phases and elements may have used any of our builds. Put on one zero, their energies agreed within 0.13 meV per atom in nine of ten, but about one magnetic run in fifty ended in another state."}, "notes": ["A learned potential took the relaxation's first steps, and DFT finished it. No distortion of lower symmetry was looked for, except any that an order of spins or orbitals brings, so the crystal may be unstable against one.", "The hull is built from a list of measured and predicted phases of these elements, in the same method. Most of those were relaxed by a learned potential and then loosely by DFT, which in a few left the potential's cell as it was.", "In our tests the cohesive energies of 22 transition metals missed by 0.4 eV per atom on average, and a compound carries its elements' errors in proportion.", "A label such as O1 counts that element's sites, in the structure's order.", "Our list of phases has no other structure of this formula, so none was compared.", "In our tests on compounds of Rh, Ir, Pd, Pt or Au with oxygen or a halogen, the gap in r²SCAN was typically 30 to 50% narrower than HSE06's, which may itself be too wide."], "structure": {"cell": {"a": 5.691, "b": 5.667, "c": 9.826, "beta": 125.28}, "sites": [["Sr", "4e", 0.2454, 0.0191, 0.7489], ["Pd", "2a", 0, 0, 0], ["Zr", "2d", 0.5, 0, 0.5], ["O", "4e", 0.1907, 0.2287, 0.4712], ["O", "4e", 0.2407, 0.7202, 0.4704], ["O", "4e", 0.3012, 0.0067, 0.2453]], "relaxed_in": "r²SCAN", "before_relaxation": {"source": "a calculated one from the Alexandria database", "space_group": "P2_1/c", "cell": {"a": 5.752, "b": 5.749, "c": 9.943, "beta": 125.2}, "sites": [["Sr", "4e", 0.2437, 0.0265, 0.7487], ["Pd", "2a", 0, 0, 0], ["Zr", "2d", 0.5, 0, 0.5], ["O", "4e", 0.1816, 0.2221, 0.4677], ["O", "4e", 0.2429, 0.7153, 0.4662], ["O", "4e", 0.309, 0.011, 0.2458]]}}, "values": {"formation_energy_eV_per_atom": -2.626, "energy_above_hull_meV_per_atom": 0, "cohesive_energy_eV_per_atom": 5.67, "band_gap_eV": 1.62, "gap_is_direct": false, "least_direct_gap_eV": 1.64, "density_g_per_cm3": 6.02, "volume_Å3_per_atom": 12.94, "magnetic_order": "none", "dimensions_of_bonding": 3, "is_polar": false, "nearest_neighbours_Å": {"Pd–O": 1.99, "Zr–O": 2.07, "Sr–O": 2.55}, "neighbours": {"Sr": "12 O at 2.55 to 3.22 Å [distorted SrO₁₂ cuboctahedron]", "Pd": "6 O at 1.99 Å [PdO₆ octahedron]", "Zr": "6 O at 2.07 Å [ZrO₆ octahedron]", "O1": "1 Pd at 1.99 Å, 1 Zr at 2.07 Å (Pd–O–Zr 162°) and 3 Sr (1 at 2.57, 1 at 2.77 and 1 at 2.82 Å)", "O2": "1 Pd at 1.99 Å, 1 Zr at 2.07 Å (Pd–O–Zr 162°) and 4 Sr (3 at 2.58 to 2.85 and 1 at 3.21 Å)", "O3": "1 Pd at 1.99 Å, 1 Zr at 2.07 Å (Pd–O–Zr 162°) and 4 Sr at 2.55 to 3.15 Å"}, "shortest_distances_of_other_pairs_Å": {"Sr–Pd": 3.38, "Sr–Zr": 3.39, "Sr–Sr": 3.99}, "lowest_mixture_of_other_formulas": [{"formula": "SrZrO3", "space_group": "Pnma", "share_of_atoms": 0.5, "formation_energy_eV_per_atom": -3.592, "structure_is_from": "the Materials Project"}, {"formula": "Sr2Pd3O8", "space_group": "C2/m", "share_of_atoms": 0.3, "formation_energy_eV_per_atom": -1.389, "structure_is_from": "Alexandria"}, {"formula": "Sr7Pd4O15", "space_group": "Pc", "share_of_atoms": 0.2, "formation_energy_eV_per_atom": -1.985, "structure_is_by_analogy": true}], "energy_above_that_mixture_meV_per_atom": -16}, "notes_on_the_results": {"notes": ["Through its 12 O, Sr shares faces with 6 Sr, 4 Pd and 4 Zr, and corners with 12 Sr. Through its 6 O, Pd shares faces with 8 Sr, and corners with 6 Zr. Through its 6 O, Zr shares faces with 8 Sr, and corners with 6 Pd.", "The formation energy is relative to fcc Sr (ferromagnetic in r²SCAN, unlike the real metal; the moments lower that metal by about 8 meV per Sr atom), fcc Pd (ferromagnetic in r²SCAN, unlike the real metal; the moments lower that metal by about 10 meV per Pd atom), ω-Zr (lower in r²SCAN than its usual form) and O₂ molecules.", "The relaxed crystal is itself among the listed phases, one from Alexandria.", "No moments survive from a start with parallel spins.", "The band gap is indirect, from the zone-boundary point k = (0.5, 0.5, −0.5) to Γ. The least direct gap lies at Γ. Here k is in the reciprocal axes of the conventional cell."]}, "run_times": {"relaxation_and_ground_state": ["The learned potential PET-MAD, first guess at the structure, which DFT may not use (20 atoms): 11 s on 4 vCPUs (Intel Xeon).", "r²SCAN single point (20 atoms, 36 k-points, spin-polarised): 25 s on 4 vCPUs (AMD EPYC).", "r²SCAN single point (20 atoms, 150 k-points): 11 s on 16 vCPUs (AMD EPYC).", "r²SCAN relaxation (20 atoms, 36 k-points, 4 steps): 7 s on 16 vCPUs (AMD EPYC).", "r²SCAN single point with band energies, 2 runs (20 atoms, 36 k-points): 7 s (bands at 43 k-points) and 15 s (bands at 96 k-points) on 16 vCPUs (AMD EPYC).", "Together these used 13 vCPU-minutes."]}}